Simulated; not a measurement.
{"material": "amorphous Zr₇₇Hf₂₃ oxynitride with 24% N", "family": "amorphous high-κ oxides", "design": {"base": "Zr", "second": "Hf", "second_percent": 23, "third": null, "third_percent": 0, "fourth": null, "fourth_percent": 0, "nitrogen": 24}, "nominal_atomic_percent": {"Hf": 8.26, "N": 15.38, "O": 48.72, "Zr": 27.64}, "method": "One cell of this glass, which learned potentials quenched from the melt and DFT then relaxed. One cell's values scatter about the glass's. Springs kept the hot anions from pairing. So fast a quench leaves more disorder than a real glass has, and the composition may really crystallise or unmix. VASP then calculated the cells in r²SCAN+rVV10 at one k-point, without spin. A cell counts as relaxed if no force is over 0.15 eV/Å. A learned potential proposes how the ions follow a strain or a field, and directions in which it slides are pinned. That can leave one cell's modulus a fifth too high. The moduli are Voigt's averages, an upper bound. Neighbours are counted within 1.32 times the cation's usual distance to its three nearest anions, and their means are over the cations. The mean bond length averages each kind of bond's median. The formation energy is from the elements' crystals and molecules, whose runs had their own cutoff and k-meshes, with no correction. The electrons' responses are plain r²SCAN's. The spectrum is of independent electrons on a finer mesh, with the empty bands raised by HSE06's shift. Tauc's line is fitted where α is 30,000 to 200,000 per cm, and no gap is given where it ends well below the cells' lowest transitions. The index is at 633 nm, from ε∞ in a finite field, with that spectrum's dispersion.", "check_against_measurements": {"summary": "Against measurements on dense films and bulk glasses of oxides and oxynitrides, this method's mean error, and its root-mean-square error in a change, were: density 1% low and 5% (45 cases); Young's modulus 18% low and 21% (29 cases); index 1% high and 3% (34 cases); dielectric constant κ 3% low and 37% (76 cases); Tauc gap 13% low and 23% (31 cases, and 1 with no value). Over amorphous materials of all sorts, they were 1% high and 2% for 50 bond lengths, and 1% high and 13% for 53 coordination numbers. No formation energy or thermal conductivity was compared.", "properties": {"density": {"bar": "met", "least_change_taken_as_resolved": "12%"}, "Young's modulus": {"bar": "missed, with an error in a change of 21% (23% among films), against a bar of 11% and 64% for predicting no change", "least_change_taken_as_resolved": "26%"}, "refractive index": {"bar": "missed, with an error in a change of 4.1% among films, against a bar of 3.5% and 19% for predicting no change", "least_change_taken_as_resolved": "7%"}, "dielectric constant κ": {"bar": "missed, with an error in a change of 37% (45% among films), against a bar of 15% and 90% for predicting no change", "least_change_taken_as_resolved": "57%"}, "Tauc gap": {"bar": "missed, with an error in a change of 23%, against a bar of 9% and 39% for predicting no change", "least_change_taken_as_resolved": "26%"}, "mean bond length": {"bar": "missed, with an error in a change of 2.7% among films, against a bar of 2% and 22% for predicting no change", "least_change_taken_as_resolved": "4%"}, "mean coordination number": {"bar": "missed, with an error in a change of 13% (15% among films), against a bar of 10% and 69% for predicting no change", "least_change_taken_as_resolved": "17%"}}}, "known_limit": "In the comparison with measurements, five of nine films with much La or Zr had a calculated κ of 1.6 to 1.8 times the measured one, though two of LaLuO₃ had a third too little. So a rise in κ that comes from adding either may not be real.", "atoms_in_the_cell": {"Hf": 8, "N": 16, "O": 50, "Zr": 29}, "density_g_per_cm3": 6.355, "youngs_modulus_gpa": 134.214, "mean_coordination": 6.216, "mean_bond_length_angstrom": 2.151, "formation_energy_ev_per_atom": -3.151, "static_dielectric_constant": 26.432, "refractive_index": 2.357, "tauc_gap_ev": 3.651, "bulk_modulus_gpa": 132.466, "shear_modulus_gpa": 50.413, "electronic_dielectric_constant": 5.262, "hse06_gap_between_levels_at_gamma_ev": 3.723, "failures": [], "structure_from_the_learned_potential": {"cubic_cell_side_angstrom": 11.001, "positions_angstrom": {"Hf": [[5.142, 2.278, 9.943], [8.998, 8.045, 2.772], [6.193, 6.556, 4.88], [0.122, 2.817, 10.401], [8.869, 4.922, 3.675], [8.018, 3.813, 9.739], [5.939, 10.139, 4.227], [10.691, 2.627, 4.745]], "N": [[10.271, 3.606, 3.052], [1.94, 2.815, 3.602], [7.99, 8.011, 0.994], [5.48, 6.359, 2.727], [3.541, 1.914, 8.594], [9.994, 6.163, 2.213], [10.218, 7.62, 10.345], [1.724, 10.338, 5.947], [2.02, 6.795, 9.84], [4.697, 3.482, 3.194], [4.644, 6.179, 10.868], [8.682, 2.13, 5.08], [6.239, 1.187, 8.478], [4.578, 0.487, 10.826], [4.127, 10.02, 8.14], [0.053, 0.725, 3.931]], "O": [[1.932, 10.238, 2.934], [8.086, 5.86, 8.9], [7.14, 10.72, 6.014], [10.702, 7.501, 4.805], [5.952, 4.106, 9.084], [7.289, 4.798, 5.325], [0.887, 1.376, 9.033], [1.572, 3.96, 9.336], [10.097, 10.581, 0.004], [7.687, 7.245, 6.4], [4.804, 7.07, 8.123], [10.499, 1.881, 1.018], [8.418, 3.591, 7.704], [9.944, 9.105, 8.108], [4.252, 10.779, 5.3], [1.78, 5.47, 4.085], [0.527, 1.899, 6.544], [3.701, 8.251, 1.924], [7.842, 9.308, 4.014], [2.025, 0.84, 0.77], [10.589, 6.355, 7.472], [2.522, 5.782, 1.711], [9.211, 2.14, 9.806], [7.883, 6.729, 3.771], [7.376, 3.969, 2.682], [2.363, 8.006, 4.601], [1.989, 7.604, 7.11], [5.196, 8.361, 5.137], [2.787, 9.469, 10.802], [5.445, 8.577, 10.466], [7.466, 10.635, 10.805], [7.238, 5.285, 0.206], [4.205, 3.531, 0.406], [5.594, 9.715, 2.285], [6.968, 2.58, 0.108], [7.42, 9.159, 8.615], [9.163, 0.44, 7.638], [3.224, 2.187, 5.925], [1.987, 4.511, 6.472], [8.965, 0.335, 2.263], [4.306, 5.735, 4.992], [6.723, 0.91, 3.612], [3.807, 0.858, 2.876], [5.934, 2.309, 6.047], [1.469, 3.663, 0.852], [9.871, 4.446, 10.541], [10.568, 9.274, 2.647], [9.955, 9.977, 5.646], [10.085, 4.799, 5.46], [1.301, 9.78, 8.7]], "Zr": [[6.505, 2.79, 4.18], [2.346, 0.796, 4.449], [7.817, 1.73, 7.045], [0.684, 4.797, 2.421], [0.635, 9.27, 4.434], [8.955, 9.216, 10.164], [3.616, 10.268, 1.507], [5.858, 7.892, 1.322], [8.863, 0.232, 4.235], [0.183, 0.132, 1.835], [3.131, 2.504, 1.923], [3.392, 6.806, 3.236], [0.486, 7.734, 8.779], [3.351, 9.008, 6.339], [9.167, 6.253, 0.299], [1.932, 2.866, 7.688], [6.005, 6.082, 9.329], [5.893, 10.349, 9.482], [5.7, 4.645, 1.577], [4.653, 0.997, 7.058], [8.31, 9.195, 6.799], [3.624, 7.971, 9.58], [8.743, 5.503, 6.93], [3.233, 3.957, 4.814], [2.607, 0.183, 9.679], [2.741, 5.188, 10.767], [8.508, 1.157, 0.497], [0.125, 10.894, 7.409], [0.953, 6.315, 5.854]]}}, "structure_relaxed_by_dft": {"cubic_cell_side_angstrom": 11.002, "positions_angstrom": {"Hf": [[5.155, 2.289, 9.954], [9.072, 8.01, 2.849], [6.208, 6.546, 4.883], [0.092, 2.827, 10.372], [8.882, 4.909, 3.66], [7.999, 3.836, 9.726], [5.949, 10.142, 4.266], [10.689, 2.641, 4.768]], "N": [[10.295, 3.599, 3.047], [1.958, 2.806, 3.587], [8.042, 8.032, 1.051], [5.504, 6.384, 2.725], [3.545, 1.931, 8.603], [10.012, 6.148, 2.219], [10.164, 7.585, 10.307], [1.731, 10.328, 5.972], [1.952, 6.803, 9.922], [4.716, 3.493, 3.183], [4.568, 6.197, 10.76], [8.672, 2.149, 5.068], [6.245, 1.182, 8.488], [4.577, 0.494, 10.842], [4.118, 10.062, 8.156], [0.056, 0.733, 3.953]], "O": [[1.942, 10.245, 2.957], [8.068, 5.853, 8.877], [7.128, 10.723, 6.031], [10.67, 7.504, 4.726], [5.943, 4.111, 9.049], [7.281, 4.791, 5.328], [0.893, 1.376, 9.015], [1.515, 3.983, 9.297], [10.102, 10.59, 0.011], [7.664, 7.248, 6.404], [4.746, 7.127, 8.089], [10.488, 1.897, 0.994], [8.436, 3.597, 7.7], [9.965, 9.122, 8.121], [4.251, 10.767, 5.328], [1.772, 5.478, 4.07], [0.555, 1.881, 6.519], [3.702, 8.245, 1.925], [7.85, 9.305, 4.048], [2.029, 0.835, 0.787], [10.57, 6.372, 7.434], [2.651, 5.647, 1.744], [9.189, 2.145, 9.77], [7.887, 6.713, 3.777], [7.379, 3.973, 2.67], [2.342, 7.978, 4.633], [1.98, 7.585, 7.134], [5.185, 8.352, 5.145], [2.8, 9.471, 10.824], [5.498, 8.545, 10.478], [7.46, 10.635, 10.819], [7.193, 5.331, 0.167], [4.222, 3.531, 0.398], [5.598, 9.726, 2.321], [6.966, 2.607, 0.106], [7.433, 9.159, 8.618], [9.164, 0.414, 7.595], [3.236, 2.206, 5.928], [1.965, 4.528, 6.453], [8.968, 0.385, 2.264], [4.317, 5.732, 4.975], [6.726, 0.899, 3.632], [3.815, 0.865, 2.904], [5.95, 2.303, 6.055], [1.453, 3.647, 0.808], [9.838, 4.444, 10.561], [10.558, 9.327, 2.659], [9.968, 9.963, 5.639], [10.083, 4.782, 5.446], [1.318, 9.771, 8.721]], "Zr": [[6.535, 2.779, 4.197], [2.362, 0.8, 4.47], [7.822, 1.728, 7.076], [0.699, 4.785, 2.391], [0.653, 9.289, 4.434], [8.952, 9.22, 10.182], [3.616, 10.268, 1.528], [5.924, 7.946, 1.351], [8.875, 0.229, 4.221], [0.183, 0.161, 1.83], [3.157, 2.495, 1.917], [3.406, 6.803, 3.236], [0.466, 7.725, 8.764], [3.393, 8.969, 6.374], [9.131, 6.256, 0.323], [1.93, 2.868, 7.68], [5.981, 6.11, 9.266], [5.891, 10.329, 9.483], [5.696, 4.649, 1.596], [4.657, 1.004, 7.066], [8.325, 9.209, 6.795], [3.596, 7.924, 9.657], [8.734, 5.502, 6.917], [3.222, 3.968, 4.804], [2.613, 0.177, 9.686], [2.706, 5.153, 10.738], [8.504, 1.17, 0.481], [0.147, 10.881, 7.414], [0.947, 6.329, 5.826]]}}, "run_times": ["melt and quench on the learned potential PET-MAD-S 1.6 (with VASP's single points, to correct its pressure), 6 runs (95 to 103 atoms): 5,321 to 11,198 s each on 4 vCPUs (AMD EPYC).", "r²SCAN+rVV10 relaxation in VASP, 6 runs (95 to 103 atoms): 570 to 773 s each on 16 vCPUs (AMD EPYC).", "r²SCAN response to a field in VASP, 4 runs (103 atoms): 1,091 to 2,856 s each on 16 vCPUs (AMD EPYC, Intel Xeon).", "r²SCAN+rVV10 force constants in VASP, 4 runs (103 atoms): 451 to 1,231 s each on 16 vCPUs (AMD EPYC, Intel Xeon).", "r²SCAN+rVV10 elastic constants in VASP, 6 runs (95 to 103 atoms): 957 to 1,666 s each on 16 vCPUs (AMD EPYC, Intel Xeon).", "HSE06 levels in VASP, 4 runs (103 atoms): 175 to 405 s each on 16 vCPUs (AMD EPYC, Intel Xeon).", "r²SCAN optical spectrum in VASP, 4 runs (103 atoms): 947 to 1,400 s each on 16 vCPUs (AMD EPYC, Intel Xeon)."]}